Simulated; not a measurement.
{"material": "SrHf₀.₇₅Sn₀.₂₅O₃/LaLuO₃ on SrHf₀.₇₅Sn₀.₂₅O₃(001)", "family": "junctions of perovskite oxides", "design": {"substrate": "SrHf0.75Sn0.25O3", "face": "001", "first": "SrHf0.75Sn0.25O3", "second": "LaLuO3"}, "junction": "SrHf₀.₇₅Sn₀.₂₅O₃/LaLuO₃ on SrHf₀.₇₅Sn₀.₂₅O₃(001)", "structure": "perovskite", "substrate": "SrHf₀.₇₅Sn₀.₂₅O₃", "face": "(001)", "method": {"program": "dft", "version": "0.2.0 for most permittivities and relaxations of superlattices", "settings": "PAW at 520 eV. Each layer is relaxed in r²SCAN as a strained bulk crystal. Its band edges are those of a dielectric-dependent hybrid, which is PBE0 with its share of exact exchange set once to the inverse of the layer's electronic permittivity in r²SCAN. r²SCAN adds the shifts from a finer k-mesh and from spin–orbit coupling. The potentials at the atoms of an r²SCAN superlattice line up the two layers, whose middles are held while the interfaces relax, and the barriers are the mean of its two interfaces'."}, "check_against_measurements": {"summary": "The barrier for holes was compared with five measured junctions (Schafranek et al., 2011; Treske et al., 2015; Baniecki et al., 2017; Kim et al., 2019; Hoffmann et al., 2026), which are too few for a verdict. Two of the five are photoemission values that their authors think 0.3 and 0.4 eV too small, and two more junctions were left out since laboratories disagree. Its mean error was 0.58 eV in a value, more than the measured values' mean size of 0.34 eV, and 0.43 eV in a change between two junctions, which beats predicting no change (0.73 eV) only through one of the five. Two barriers calculated as 1.1 eV were measured as 0.16 and 0.30 eV, and one calculated as −0.54 eV as 0.15 eV. HSE06, which hadn't been chosen beforehand, did better on the same five, with 0.37 eV in a value and 0.16 eV in a change. The barrier for electrons did worse than predicting no change, with a mean error of 1.2 eV on six junctions, whose values were derived from valence offsets and gaps, or from tunnelling fits that their authors call underestimates (Kim et al., 2017 and 2019; Cho et al., 2021). Alloys and the gaps are unchecked.", "properties": {"barrier for holes": {"bar": "missed, with too few cases, an error in a change of 0.43 eV, against a bar of 0.35 and 0.73 for predicting no change, and an error in a value of 0.58 eV, against a bar of 0.17", "least_change_taken_as_resolved": "0.75 eV"}}, "failed": {"barrier for electrons": "an error in a change of 0.83 eV, against a bar of 0.13 and 0.27 for predicting no change"}}, "warnings": "An alloy is one small ordered cell, the interfaces are undoped, and the atoms don't vibrate. Whether a layer could be grown, or would relax its strain, separate or take another structure, is untested. Each bulk layer keeps a centre of inversion, so a ferroelectric is calculated unpolarised. The superlattice's free planes can polarise. In five junctions with a titanate, barring their moves in the plane changed the r²SCAN line-up by up to 0.05 eV. Relaxed in the DFT code's r²SCAN, eleven alloys' lattice constants lay from 0.1% below to 0.8% above the interpolated ones, so an alloy's strains can be out by that much. Two B cations in equal amounts are in rock-salt order, whose gap may be far from a random alloy's. The layers share an AO plane at one interface and a BO₂ plane at the other, and the barriers are the mean of the two. Those planes leave no charge even where the cations' valences differ, so any electron gas is left out.", "definitions": "The barrier for electrons is the second layer's conduction edge less the first's, and that for holes is the first's valence edge less the second's. Of the four methods, the last is the result, and the only one that the check against measurements speaks of. The substrate only sets the lattice in the plane. Strain is positive under tension, against a lattice that in an alloy is interpolated linearly between calculated ones.", "barriers_from_the_first_layer_into_the_second_eV": {"r²SCAN": {"electrons": 0.552, "holes": -0.913}, "HSE06": {"electrons": 0.957, "holes": -0.604}, "dielectric-dependent hybrid": {"electrons": 0.872, "holes": -0.756}, "that hybrid with spin–orbit coupling": {"electrons": 0.881, "holes": -0.966}}, "calculated_alignment": "staggered (type II)", "layers": [{"material": "SrHf₀.₇₅Sn₀.₂₅O₃", "is_an_ordered_model_of_an_alloy": true, "strains_along_the_cell_vectors_in_the_plane_percent": [0.0, 0.0], "principal_strains_in_the_plane_percent": [0.0, 0.0], "strain_along_the_growth_percent": -0.08, "mean_bonds_A": {"Hf–O": 2.078, "Sn–O": 2.066}, "mean_B_O_B_angles_degrees": {"in the plane": 158.6, "across the plane": 158.1}, "electronic_permittivity_r2scan": 4.01, "share_of_exact_exchange": 0.249, "orbitals_of_the_edges_r2scan": {"valence": {"O 2p": 0.99}, "conduction": {"O 2s": 0.235, "O 2p": 0.12, "Hf 6s": 0.074, "Hf 5d": 0.123, "Sn 5s": 0.271, "Sr 4s": 0.01, "Sr 5s": 0.163}}, "gap_eV": {"r²SCAN": 4.946, "HSE06": 5.937, "dielectric-dependent hybrid": 6.676, "that hybrid with spin–orbit coupling": 6.666}, "structure_before_relaxing_A": {"symbols": ["O", "O", "O", "O", "O", "O", "O", "O", "O", "O", "O", "O", "Hf", "Hf", "Hf", "Sn", "Sr", "Sr", "Sr", "Sr"], "cell": [[5.766, 0.0, 0.0], [0.0, 5.766, 0.0], [0.0, 0.0, 8.154]], "positions": [[1.29735, 1.58565, -0.203859], [4.18035, 1.29735, 0.203859], [1.58565, 4.46865, -0.203859], [4.46865, 4.18035, 0.203859], [0.288287, 0.0, 2.0385], [2.594713, 2.883, 2.0385], [1.29735, 1.58565, 4.280859], [4.18035, 1.29735, 3.873141], [1.58565, 4.46865, 4.280859], [4.46865, 4.18035, 3.873141], [-0.288287, 0.0, 6.1155], [3.171287, 2.883, 6.1155], [0.0, 0.0, 0.0], [2.883, 2.883, 0.0], [0.0, 0.0, 4.077], [2.883, 2.883, 4.077], [2.883, 0.0, 2.0385], [0.0, 2.883, 2.0385], [2.883, 0.0, 6.1155], [0.0, 2.883, 6.1155]]}, "structure_after_relaxing_A": {"symbols": ["O", "O", "O", "O", "O", "O", "O", "O", "O", "O", "O", "O", "Hf", "Hf", "Hf", "Sn", "Sr", "Sr", "Sr", "Sr"], "cell": [[5.766, 0.0, 0.0], [-0.0, 5.766, 0.0], [0.002229, 0.005321, 8.147801]], "positions": [[1.241624, 1.650097, 7.864588], [4.122192, 1.239222, 0.281282], [1.646037, 4.532098, 7.866519], [4.526605, 4.121223, 0.283213], [0.385192, 0.081676, 2.038939], [2.494277, 2.960929, 2.044927], [1.286194, 1.609803, 4.367613], [4.158278, 1.286145, 3.786147], [1.609951, 4.485176, 4.361654], [4.482035, 4.161518, 3.780188], [5.383038, -0.076355, 6.108862], [3.273953, 2.810391, 6.102874], [-0.0, -0.0, 0.0], [2.883, 2.883, 0.0], [0.001115, 0.00266, 4.0739], [2.884115, 2.88566, 4.0739], [2.908001, -0.142176, 2.048768], [-0.032127, 2.745153, 2.045529], [2.860229, 0.147496, 6.099033], [0.034357, 3.026168, 6.102271]]}}, {"material": "LaLuO₃", "is_an_ordered_model_of_an_alloy": false, "strains_along_the_cell_vectors_in_the_plane_percent": [-2.52, -2.52], "principal_strains_in_the_plane_percent": [-2.52, -2.52], "strain_along_the_growth_percent": 2.52, "mean_bonds_A": {"Lu–O": 2.192}, "warning": "The spin–orbit shift of a valence edge with Lu 4f in it is r²SCAN's, and is too large. In LaLuO₃ the DFT code gives 0.21 eV in r²SCAN, and 0.04 eV in the hybrid itself.", "mean_B_O_B_angles_degrees": {"in the plane": 141.5, "across the plane": 143.5}, "electronic_permittivity_r2scan": 4.39, "share_of_exact_exchange": 0.228, "orbitals_of_the_edges_r2scan": {"valence": {"O 2p": 0.647, "Lu 5p": 0.007, "Lu 4f": 0.307, "La 5d": 0.025, "La 4f": 0.008}, "conduction": {"O 2p": 0.02, "Lu 5d": 0.317, "La 5d": 0.13, "La 4f": 0.533}}, "gap_eV": {"r²SCAN": 4.585, "HSE06": 6.289, "dielectric-dependent hybrid": 6.792, "that hybrid with spin–orbit coupling": 6.581}, "structure_before_relaxing_A": {"symbols": ["O", "O", "O", "O", "O", "O", "O", "O", "O", "O", "O", "O", "Lu", "Lu", "Lu", "Lu", "La", "La", "La", "La"], "cell": [[5.766, 0.0, 0.0], [0.0, 5.766, 0.0], [0.0, 0.0, 8.494034]], "positions": [[1.29735, 1.58565, -0.212353], [4.18035, 1.29735, 0.212353], [1.58565, 4.46865, -0.212353], [4.46865, 4.18035, 0.212353], [0.288297, 0.0, 2.123509], [2.594703, 2.883, 2.123509], [1.29735, 1.58565, 4.45937], [4.18035, 1.29735, 4.034664], [1.58565, 4.46865, 4.45937], [4.46865, 4.18035, 4.034664], [-0.288297, 0.0, 6.370526], [3.171297, 2.883, 6.370526], [0.0, 0.0, 0.0], [2.883, 2.883, 0.0], [0.0, 0.0, 4.247017], [2.883, 2.883, 4.247017], [2.883, 0.0, 2.123509], [0.0, 2.883, 2.123509], [2.883, 0.0, 6.370526], [0.0, 2.883, 6.370526]]}, "structure_after_relaxing_A": {"symbols": ["O", "O", "O", "O", "O", "O", "O", "O", "O", "O", "O", "O", "Lu", "Lu", "Lu", "Lu", "La", "La", "La", "La"], "cell": [[5.766, 0.0, 0.0], [0.0, 5.766, 0.0], [0.0, 0.0, 8.575737]], "positions": [[1.134446, 1.749374, 8.01233], [4.017446, 1.133626, 0.563407], [1.748554, 4.632374, 8.01233], [4.631554, 4.016626, 0.563407], [0.662695, 0.244243, 2.143934], [2.220305, 3.127243, 2.143934], [1.134446, 1.749374, 4.851276], [4.017446, 1.133626, 3.724461], [1.748554, 4.632374, 4.851276], [4.631554, 4.016626, 3.724461], [5.103305, -0.244243, 6.431803], [3.545695, 2.638757, 6.431803], [-0.0, 0.0, 0.0], [2.883, 2.883, 0.0], [0.0, 0.0, 4.287869], [2.883, 2.883, 4.287869], [2.973256, -0.256682, 2.143934], [-0.090256, 2.626318, 2.143934], [2.792744, 0.256682, 6.431803], [0.090256, 3.139682, 6.431803]]}}], "superlattice": {"thicknesses_A": {"LaLuO₃": 23.6, "SrHf₀.₇₅Sn₀.₂₅O₃": 26.5}, "atoms_held": [1, 3, 6, 8, 11, 14, 17, 20, 23, 26, 29, 31, 34, 36, 39, 42, 45, 48, 51, 53, 56, 59, 63, 66, 70, 73, 76, 79, 82, 85, 89, 92, 95, 98, 102, 105, 108, 111, 115, 118], "structure_before_relaxing_A": {"symbols": ["O", "O", "O", "O", "O", "O", "O", "O", "O", "O", "O", "O", "O", "O", "O", "O", "O", "O", "O", "O", "O", "O", "O", "O", "O", "O", "O", "O", "O", "O", "O", "O", "O", "Lu", "Lu", "Lu", "Lu", "Lu", "Lu", "Lu", "Lu", "Lu", "Lu", "Lu", "La", "La", "La", "La", "La", "La", "La", "La", "La", "La", "La", "O", "O", "O", "O", "O", "O", "O", "O", "O", "O", "O", "O", "O", "O", "O", "O", "O", "O", "O", "O", "O", "O", "O", "O", "O", "O", "O", "O", "O", "O", "O", "O", "O", "O", "O", "O", "O", "O", "O", "Hf", "Hf", "Hf", "Hf", "Hf", "Hf", "Hf", "Hf", "Hf", "Hf", "Sn", "Sn", "Sn", "Sr", "Sr", "Sr", "Sr", "Sr", "Sr", "Sr", "Sr", "Sr", "Sr", "Sr", "Sr", "Sr"], "cell": [[5.766, 0.0, 0.0], [0.0, 5.766, 0.0], [0.007244, 0.017293, 50.06363]], "positions": [[1.14169, 1.766667, 49.500223], [1.134446, 1.749374, 8.01233], [1.134446, 1.749374, 16.588067], [4.017446, 1.133626, 9.139144], [4.017446, 1.133626, 17.714881], [1.755798, 4.649667, 49.500223], [1.748554, 4.632374, 8.01233], [1.748554, 4.632374, 16.588067], [4.631554, 4.016626, 9.139144], [4.631554, 4.016626, 17.714881], [0.662695, 0.244243, 2.143934], [0.662695, 0.244243, 10.719671], [0.662695, 0.244243, 19.295408], [2.220305, 3.127243, 2.143934], [2.220305, 3.127243, 10.719671], [2.220305, 3.127243, 19.295408], [1.134446, 1.749374, 4.851276], [1.134446, 1.749374, 13.427013], [1.134446, 1.749374, 22.00275], [4.017446, 1.133626, 3.724461], [4.017446, 1.133626, 12.300198], [4.017446, 1.133626, 20.875935], [1.748554, 4.632374, 4.851276], [1.748554, 4.632374, 13.427013], [1.748554, 4.632374, 22.00275], [4.631554, 4.016626, 3.724461], [4.631554, 4.016626, 12.300198], [4.631554, 4.016626, 20.875935], [5.103305, 5.521757, 6.431803], [5.103305, 5.521757, 15.00754], [3.545695, 2.638757, 6.431803], [3.545695, 2.638757, 15.00754], [3.545695, 2.638757, 23.583277], [-0.0, -0.0, -0.0], [5.766, 5.766, 8.575737], [5.766, 5.766, 17.151474], [2.883, 2.883, 8.575737], [2.883, 2.883, 17.151474], [5.766, 5.766, 4.287869], [5.766, 5.766, 12.863606], [5.766, 5.766, 21.439343], [2.883, 2.883, 4.287869], [2.883, 2.883, 12.863606], [2.883, 2.883, 21.439343], [2.973256, 5.509318, 2.143934], [2.973256, 5.509318, 10.719671], [2.973256, 5.509318, 19.295408], [5.675744, 2.626318, 2.143934], [5.675744, 2.626318, 10.719671], [5.675744, 2.626318, 19.295408], [2.792744, 0.256682, 6.431803], [2.792744, 0.256682, 15.00754], [0.090256, 3.139682, 6.431803], [0.090256, 3.139682, 15.00754], [0.090256, 3.139682, 23.583277], [1.239952, 1.646107, 25.337014], [1.242181, 1.651428, 33.484815], [1.24441, 1.656749, 41.632616], [4.122749, 1.240553, 25.901509], [4.124978, 1.245874, 34.04931], [4.127207, 1.251194, 42.197111], [4.122192, 1.239222, 0.281282], [1.644365, 4.528108, 25.338945], [1.646594, 4.533428, 33.486746], [1.648823, 4.53875, 41.634547], [4.527162, 4.122554, 25.90344], [4.529391, 4.127875, 34.051241], [4.53162, 4.133195, 42.199042], [4.526605, 4.121223, 0.283213], [0.385749, 0.083006, 27.659166], [0.387978, 0.088327, 35.806967], [0.390207, 0.093648, 43.954768], [2.494834, 2.96226, 27.665154], [2.497063, 2.967581, 35.812955], [2.499292, 2.972902, 43.960756], [1.286751, 1.611133, 29.98784], [1.28898, 1.616455, 38.135641], [1.291209, 1.621775, 46.283442], [4.158835, 1.287476, 29.406374], [4.161064, 1.292797, 37.554175], [4.163293, 1.298118, 45.701976], [1.610508, 4.486507, 29.981881], [1.612737, 4.491828, 38.129682], [1.614966, 4.497148, 46.277483], [4.482592, 4.162849, 29.400415], [4.484821, 4.16817, 37.548216], [4.48705, 4.173491, 45.696017], [5.381366, 5.685654, 23.581288], [5.383595, 5.690975, 31.729089], [5.385824, 5.696296, 39.87689], [5.388053, 5.701618, 48.024691], [3.27451, 2.811722, 31.723101], [3.276739, 2.817043, 39.870902], [3.278968, 2.822364, 48.018703], [5.766557, 5.76733, 25.620227], [5.768786, 5.772652, 33.768028], [5.771015, 5.777973, 41.915829], [2.883557, 2.884331, 25.620227], [2.885786, 2.889652, 33.768028], [2.888015, 2.894972, 41.915829], [2.883, 2.883, 0.0], [5.767672, 5.769991, 29.694127], [5.769901, 5.775312, 37.841928], [5.77213, 5.780632, 45.989729], [2.884672, 2.88699, 29.694127], [2.886901, 2.892312, 37.841928], [2.88913, 2.897632, 45.989729], [2.908558, 5.625155, 27.668995], [2.910787, 5.630476, 35.816796], [2.913016, 5.635797, 43.964597], [5.73443, 2.746484, 27.665756], [5.736659, 2.751804, 35.813557], [5.738888, 2.757126, 43.961358], [2.858557, 0.143505, 23.571459], [2.860786, 0.148826, 31.71926], [2.863015, 0.154147, 39.867061], [2.865244, 0.159468, 48.014862], [0.034914, 3.027499, 31.722498], [0.037143, 3.03282, 39.870299], [0.039372, 3.038141, 48.0181]]}, "structure_after_relaxing_A": {"symbols": ["O", "O", "O", "O", "O", "O", "O", "O", "O", "O", "O", "O", "O", "O", "O", "O", "O", "O", "O", "O", "O", "O", "O", "O", "O", "O", "O", "O", "O", "O", "O", "O", "O", "Lu", "Lu", "Lu", "Lu", "Lu", "Lu", "Lu", "Lu", "Lu", "Lu", "Lu", "La", "La", "La", "La", "La", "La", "La", "La", "La", "La", "La", "O", "O", "O", "O", "O", "O", "O", "O", "O", "O", "O", "O", "O", "O", "O", "O", "O", "O", "O", "O", "O", "O", "O", "O", "O", "O", "O", "O", "O", "O", "O", "O", "O", "O", "O", "O", "O", "O", "O", "Hf", "Hf", "Hf", "Hf", "Hf", "Hf", "Hf", "Hf", "Hf", "Hf", "Sn", "Sn", "Sn", "Sr", "Sr", "Sr", "Sr", "Sr", "Sr", "Sr", "Sr", "Sr", "Sr", "Sr", "Sr", "Sr"], "cell": [[5.766, 0.0, 0.0], [0.0, 5.766, 0.0], [0.007244, 0.017293, 50.06363]], "positions": [[1.137413, 1.876459, 49.827212], [1.134446, 1.749374, 8.01233], [1.139844, 1.742611, 16.577419], [4.017446, 1.133626, 9.139144], [4.01657, 1.136617, 17.722492], [1.86737, 4.693532, 49.832289], [1.748554, 4.632374, 8.01233], [1.740705, 4.627523, 16.581402], [4.631554, 4.016626, 9.139144], [4.623916, 4.023714, 17.738849], [0.629186, 0.236878, 2.189587], [0.662695, 0.244243, 10.719671], [0.656929, 0.248191, 19.291263], [2.284841, 3.090521, 2.112532], [2.220305, 3.127243, 10.719671], [2.214836, 3.124177, 19.287902], [1.139681, 1.757474, 4.848675], [1.134446, 1.749374, 13.427013], [1.056292, 1.795134, 21.941015], [4.019107, 1.149601, 3.707066], [4.017446, 1.133626, 12.300198], [3.992486, 1.122269, 20.889837], [1.74677, 4.637577, 4.835947], [1.748554, 4.632374, 13.427013], [1.671097, 4.569149, 21.977943], [4.630431, 4.026713, 3.708889], [4.631554, 4.016626, 12.300198], [4.612932, 4.006202, 20.944433], [5.094706, 5.522027, 6.438456], [5.103305, 5.521757, 15.00754], [3.549211, 2.640521, 6.427899], [3.545695, 2.638757, 15.00754], [3.446582, 2.755204, 23.615088], [0.034856, 0.001688, 0.041957], [5.766, 5.766, 8.575737], [5.762714, 5.769034, 17.152755], [2.883, 2.883, 8.575737], [2.880511, 2.883611, 17.153479], [5.748219, 5.774405, 4.298866], [5.766, 5.766, 12.863606], [5.777041, 5.768183, 21.422635], [2.898946, 2.89191, 4.292725], [2.883, 2.883, 12.863606], [2.840782, 2.871616, 21.427158], [2.942963, 5.539413, 2.118614], [2.973256, 5.509318, 10.719671], [2.968544, 5.510171, 19.302272], [5.685711, 2.636905, 2.120773], [5.675744, 2.626318, 10.719671], [5.66402, 2.632815, 19.327003], [2.784264, 0.25901, 6.429738], [2.792744, 0.256682, 15.00754], [0.096021, 3.141519, 6.43149], [0.090256, 3.139682, 15.00754], [0.070978, 3.143138, 23.507934], [1.214633, 1.679354, 25.247026], [1.242181, 1.651428, 33.484815], [1.244283, 1.656426, 41.629571], [4.114757, 1.246796, 25.975659], [4.124978, 1.245874, 34.04931], [4.126669, 1.250097, 42.194859], [4.02677, 1.257978, 0.530038], [1.606278, 4.502485, 25.27854], [1.646594, 4.533428, 33.486746], [1.64923, 4.537373, 41.633421], [4.519901, 4.133577, 25.958029], [4.529391, 4.127875, 34.051241], [4.531408, 4.132033, 42.196463], [4.536524, 4.051799, 0.546094], [0.41242, 0.097441, 27.650647], [0.387978, 0.088327, 35.806967], [0.393044, 0.094243, 43.951679], [2.477619, 2.965094, 27.663188], [2.497063, 2.967581, 35.812955], [2.49831, 2.969093, 43.962777], [1.290827, 1.61098, 29.993986], [1.28898, 1.616455, 38.135641], [1.29952, 1.623512, 46.291807], [4.165806, 1.293379, 29.407251], [4.161064, 1.292797, 37.554175], [4.169605, 1.307338, 45.699139], [1.611065, 4.487211, 29.981687], [1.612737, 4.491828, 38.129682], [1.623844, 4.496687, 46.280368], [4.480369, 4.170703, 29.396552], [4.484821, 4.16817, 37.548216], [4.487132, 4.171296, 45.679018], [5.262532, 5.593182, 23.614278], [5.386763, 5.691216, 31.725937], [5.385824, 5.696296, 39.87689], [5.353612, 5.662548, 47.996605], [3.276283, 2.814582, 31.721202], [3.276739, 2.817043, 39.870902], [3.298158, 2.805838, 48.056025], [5.734003, 5.794918, 25.60514], [5.768786, 5.772652, 33.768028], [5.772118, 5.777, 41.9183], [2.911453, 2.895724, 25.612886], [2.885786, 2.889652, 33.768028], [2.8875, 2.893863, 41.917726], [2.835172, 2.903035, 0.036262], [5.773157, 5.773468, 29.689739], [5.769901, 5.775312, 37.841928], [5.771102, 5.78273, 45.999358], [2.884567, 2.887338, 29.692117], [2.886901, 2.892312, 37.841928], [2.895483, 2.900964, 45.995951], [2.911316, 5.618578, 27.69727], [2.910787, 5.630476, 35.816796], [2.914065, 5.635263, 43.961748], [5.736316, 2.752682, 27.683074], [5.736659, 2.751804, 35.813557], [5.740424, 2.755159, 43.953791], [2.813904, 0.205365, 23.545992], [2.863278, 0.148715, 31.723482], [2.863015, 0.154147, 39.867061], [2.878783, 0.178639, 47.980898], [0.035856, 3.02933, 31.725901], [0.037143, 3.03282, 39.870299], [0.033177, 3.059209, 47.978004]]}}, "run_times": ["r²SCAN relaxation of a strained layer in the DFT code, 4 runs (20 atoms): 73 to 122 s each on 16 vCPUs (Intel Xeon).", "r²SCAN bands and permittivity of a strained layer in the DFT code, 2 runs (20 atoms): 144 to 164 s each on 16 vCPUs (Intel Xeon).", "r²SCAN, HSE06, dielectric-dependent hybrid and spin–orbit levels of a strained layer in the DFT code, 2 runs (20 atoms): 324 to 358 s each on 16 vCPUs (Intel Xeon).", "r²SCAN relaxation of the superlattice (120 atoms): 415 s on 16 vCPUs (Intel Xeon)."]}